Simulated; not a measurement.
{"material": "AlN with Sc on 16.7% of the cation sites, as a (0001) film at -2% biaxial strain", "series": ["AlN with n Sc on cation sites, in a cell of 48 formula units, as a film at -2% strain: the number n changes", "AlN with 8 Sc on cation sites, in a cell of 48 formula units, as a film: the strain changes", "AlN with 8 X on cation sites, in a cell of 48 formula units, as a film at -2% strain: the element X changes"], "method": "Plane-wave PAW DFT in our DFT code, with static nuclei, in a neutral periodic cell of 48 formula units, Al40Sc8N48. Structures were searched with the learned potential PET-MAD, which also proposed the steps, and relaxed on r²SCAN+rVV10's forces at the k-point (¼, ¼, ¼). Values in r²SCAN, PBEsol and LDA are each relaxed again in that functional, on its own lattice, and HSE06's are single points on the r²SCAN+rVV10 structures. Energies, gaps and charges are taken on four k-points that include Γ, after a search for lower electronic states, which also tries spin in the main method, and in the others if the gap is narrow. A gap is between the last filled and the first empty level there, a defect's included. The smooth cutoff is centred at 570 eV, or 510 eV in HSE06. The film is a bulk cell with no surfaces, whose plane is held at this strain from the same composition's stress-free wurtzite phase (positive is tensile). Its height is free. The cations are in one fixed quasi-random arrangement. Coordinations are Hoppe's effective ones, with their weighted bond lengths. The layered structure is the wurtzite's own cell, relaxed with each column's mean buckling held at zero, so it needn't be a minimum. Two cells' levels are lined up by the mean electrostatic potential at their N atoms. There is no vibrational, surface or interface energy.", "known_errors": ["The checks against measurements give mean differences, for r²SCAN+rVV10 unless another method is named. Our marks were set beforehand. A value's is in brackets, and changes between compositions or stresses have to be within 50% of their size, with 80% going the right way.", "The lattice constant a, against AlScN and GaScN films: 0.8% off on 13 values (mark 1%); the changes are 31% off; 9 of 9 go the right way. This met our marks.", "The ratio c/a, against AlScN, AlBN, GaScN and ZnMgO films: 0.9% off on 20 values (mark 1.5%); the changes are 33% off; 12 of 12 go the right way. This met our marks.", "The HSE06 gap, against AlScN, AlBN, AlYN and ZnMgO films: 12% off on 13 values (mark 10%); the changes are 39% off; 7 of 8 go the right way. This missed our marks.", "The dopant's share past which rock salt is lower than wurtzite, against where it first appears in films: 33% off on 4 values (mark 25%). This missed our marks. It's 49% against 35 to 40% in AlScN, 37% against 58% in ZnMgO, and 19% against 30% in AlCrN.", "Other dopants weren't checked, nor the effects of vacancies or strain.", "VASP's r²SCAN+rVV10 differs by 1% on 7 energies (of 339 meV per formula unit on average).", "In undoped crystals, on 33 energies (of 350 meV per formula unit on average), the differences from the RPA are 3% for r²SCAN+rVV10, 5% for r²SCAN, 9% for PBEsol, 6% for LDA and 4% for HSE06.", "A doped cell's stress-free phases are searched twice, the second time harder. So a lower form may remain.", "Another quasi-random arrangement of the dopants changed 36 energies between phases by 5% on average, and 27 meV per formula unit at most."], "energy_over_the_wurtzite_phase_meV_per_formula_unit": {"layered hexagonal (held flat)": {"r²SCAN+rVV10": 493.4, "r²SCAN": 497.4, "PBEsol": 448.1, "LDA": 455.5, "HSE06": 487.8, "methods_agree_on_the_sign": "yes"}}, "lowest_of_these": {"r²SCAN+rVV10": "wurtzite", "r²SCAN": "wurtzite", "PBEsol": "wurtzite", "LDA": "wurtzite", "HSE06": "wurtzite"}, "changes": {"from": "AlN with Sc on 16.7% of the cation sites, as a (0001) film at 0% biaxial strain", "the layered hexagonal (held flat) phase's energy over the wurtzite phase's, in meV per formula unit": {"r²SCAN+rVV10": 163.1, "r²SCAN": 159.9, "PBEsol": 159.6, "LDA": 166.5, "HSE06": 160.6, "methods_agree_on_the_sign": "yes"}, "the wurtzite phase's gap, in eV": {"r²SCAN+rVV10": 0.22, "r²SCAN": 0.22, "PBEsol": 0.24, "LDA": 0.24, "HSE06": 0.26, "methods_agree_on_the_sign": "yes"}, "the wurtzite phase's last filled and first empty levels, in eV": {"HSE06": [-0.2, 0.06]}}, "phases": {"wurtzite": {"search": "PET-MAD relaxed 17 starts, of which 17 kept this phase, and r²SCAN+rVV10 refined 1.", "r²SCAN+rVV10": {"a_A": 3.116, "c_A": 5.08, "c_over_a": 1.63, "mean_u": 0.3795, "least_and_most_buckling_of_a_column_A": [0.41, 0.68], "volume_per_cation_site_A3": 21.37, "by_element": {"Al": {"coordination": 4.0, "bond_A": 1.882, "bader_charge_e": 2.5}, "Sc": {"coordination": 4.0, "bond_A": 2.044, "bader_charge_e": 1.87}, "N": {"coordination": 3.9, "bond_A": 1.898, "bader_charge_e": -2.4}}, "mean_stress_in_the_plane_GPa": -8.4}, "r²SCAN": {"a_A": 3.12, "c_A": 5.087}, "PBEsol": {"a_A": 3.123, "c_A": 5.086}, "LDA": {"a_A": 3.1, "c_A": 5.043}, "gap_eV": {"r²SCAN+rVV10": 4.48, "r²SCAN": 4.5, "PBEsol": 3.98, "LDA": 3.96, "HSE06": 5.42}}, "layered hexagonal (held flat)": {"r²SCAN+rVV10": {"a_A": 3.116, "c_A": 4.554, "c_over_a": 1.461, "mean_u": 0.5, "least_and_most_buckling_of_a_column_A": [0.0, 0.0], "volume_per_cation_site_A3": 19.15, "by_element": {"Al": {"coordination": 3.2, "bond_A": 1.785, "bader_charge_e": 2.52}, "Sc": {"coordination": 4.1, "bond_A": 1.989, "bader_charge_e": 1.84}, "N": {"coordination": 3.2, "bond_A": 1.805, "bader_charge_e": -2.41}}, "mean_stress_in_the_plane_GPa": -46.1}, "r²SCAN": {"a_A": 3.12, "c_A": 4.577}, "PBEsol": {"a_A": 3.123, "c_A": 4.536}, "LDA": {"a_A": 3.1, "c_A": 4.478}, "gap_eV": {"r²SCAN+rVV10": 2.48, "r²SCAN": 2.52, "PBEsol": 2.0, "LDA": 1.93, "HSE06": 3.27}, "last_filled_and_first_empty_levels'_shifts_from_the_wurtzite_phase_eV": {"HSE06": [1.69, -0.45]}}}, "r²SCAN+rVV10_structure_of_the_wurtzite_phase": {"cell_A": [[9.349, 0.0, 0.0], [0.0, 10.796, 0.0], [0.0, 0.0, 10.16]], "fractional_positions": {"Al": "0.0016 0.0006 0.0000; 0.1644 0.2481 0.9993; 0.9991 0.1637 0.2495; 0.1625 0.4111 0.2483; 0.9957 0.0003 0.5003; 0.1605 0.2500 0.4994; 0.9984 0.1664 0.7499; 0.1623 0.4120 0.7525; 0.0042 0.5020 0.9970; 0.1612 0.7530 0.0020; 0.0021 0.6708 0.2499; 0.1613 0.9214 0.2478; 0.9968 0.5000 0.5046; 0.1588 0.7542 0.4999; 0.9977 0.6672 0.7498; 0.1606 0.9199 0.7530; 0.3302 0.9996 0.0008; 0.4995 0.2504 0.0034; 0.3307 0.1703 0.2469; 0.5040 0.4071 0.2497; 0.5039 0.2464 0.4965; 0.3307 0.1629 0.7522; 0.3306 0.4939 0.0089; 0.4996 0.7512 0.9986; 0.5018 0.9230 0.2522; 0.5060 0.7531 0.5051; 0.5005 0.9190 0.7502; 0.8342 0.2510 0.9965; 0.6690 0.1632 0.2535; 0.6722 0.9987 0.5013; 0.8338 0.2493 0.5038; 0.6683 0.1652 0.7465; 0.8375 0.4173 0.7519; 0.6661 0.5001 0.9979; 0.8395 0.7495 0.9974; 0.8378 0.9184 0.2527; 0.6727 0.5000 0.5066; 0.8351 0.7496 0.5041; 0.6727 0.6704 0.7511; 0.8378 0.9158 0.7478", "Sc": "0.3315 0.0016 0.4959; 0.5018 0.4094 0.7500; 0.3306 0.6703 0.2404; 0.3311 0.4967 0.4884; 0.3293 0.6700 0.7523; 0.6684 0.0007 0.9970; 0.8377 0.4144 0.2484; 0.6686 0.6707 0.2489", "N": "0.9987 0.0027 0.1870; 0.1618 0.2473 0.1861; 0.9969 0.1647 0.4387; 0.1465 0.4100 0.4328; 0.9987 0.0034 0.6875; 0.1649 0.2472 0.6891; 0.9993 0.1659 0.9370; 0.1665 0.4134 0.9400; 0.0143 0.5095 0.1819; 0.1536 0.7616 0.1852; 0.9980 0.6642 0.4389; 0.1510 0.9146 0.4326; 0.0019 0.5004 0.6925; 0.1511 0.7594 0.6858; 0.0024 0.6656 0.9357; 0.1655 0.9177 0.9405; 0.3317 0.0029 0.1932; 0.5029 0.2425 0.1901; 0.3307 0.1825 0.4321; 0.5189 0.4099 0.4379; 0.3296 0.9973 0.6995; 0.4981 0.2315 0.6811; 0.3331 0.1670 0.9414; 0.4973 0.4166 0.9521; 0.3339 0.4823 0.1982; 0.5017 0.7673 0.1802; 0.3331 0.6828 0.4487; 0.5137 0.9137 0.4376; 0.3216 0.4931 0.6893; 0.5125 0.7563 0.6902; 0.3299 0.6629 0.9625; 0.4876 0.9124 0.9344; 0.6701 0.9997 0.2004; 0.8332 0.2367 0.1827; 0.6708 0.1641 0.4412; 0.8341 0.4153 0.4526; 0.6704 0.9989 0.6925; 0.8337 0.2509 0.6911; 0.6653 0.1806 0.9313; 0.8363 0.4186 0.9419; 0.6572 0.4947 0.1813; 0.8463 0.7578 0.1832; 0.6688 0.6652 0.4527; 0.8346 0.9141 0.4414; 0.6787 0.5061 0.6926; 0.8361 0.7513 0.6902; 0.6683 0.6682 0.9412; 0.8471 0.9112 0.9327"}}, "run_times": ["one phase's search with PET-MAD, and its r²SCAN+rVV10 relaxations in our DFT code (96 atoms): 142 s on 4 vCPUs (AMD EPYC).", "one phase's search with PET-MAD, and its r²SCAN+rVV10 relaxations in our DFT code (96 atoms): 111 s on 8 vCPUs (AMD EPYC).", "one phase's r²SCAN+rVV10 relaxations in our DFT code as a clamped film, with starts and steps from PET-MAD (96 atoms): 155 s on 4 vCPUs (AMD EPYC).", "one route's r²SCAN+rVV10 relaxations and elastic bands in our DFT code, with starts and steps from PET-MAD (96 atoms): 528 s on 8 vCPUs (AMD EPYC).", "r²SCAN+rVV10 single points in our DFT code, with a search for lower electronic states and Bader charges (96 atoms): 176 s on 16 vCPUs (AMD EPYC).", "the phases, bands and saddle relaxed again in r²SCAN, in our DFT code, with steps from PET-MAD (96 atoms): 454 s on 8 vCPUs (AMD EPYC).", "r²SCAN single points in our DFT code, with a search for lower electronic states (96 atoms): 84 s on 16 vCPUs (AMD EPYC).", "the phases, bands and saddle relaxed again in PBEsol, in our DFT code, with steps from PET-MAD (96 atoms): 339 s on 8 vCPUs (AMD EPYC).", "PBEsol single points in our DFT code, with a search for lower electronic states (96 atoms): 31 s on 16 vCPUs (AMD EPYC).", "the phases, bands and saddle relaxed again in LDA, in our DFT code, with steps from PET-MAD (96 atoms): 589 s on 8 vCPUs (AMD EPYC).", "LDA single points in our DFT code, with a search for lower electronic states (96 atoms): 24 s on 16 vCPUs (AMD EPYC).", "HSE06 single points in our DFT code, with a search for lower electronic states (96 atoms): 26 s on one H200."]}